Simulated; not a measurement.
{"formula": "Na4SeS", "space_group": "I4_1/amd", "property": "effective masses", "method": {"name": "r²SCAN+rVV10 without spin–orbit coupling or phonons, as the bare bands' conductivity masses, averaged over each edge's carriers at 300 K", "program": "The DFT code and BoltzTraP2 26.3.1", "known_error": "We have no test on bands as narrow as its holes', whose masses depend strongly on the functional, and whose real carriers often hop as small polarons, while in our tests the electrons' masses of 12 semiconductors were 8% off HSE06's."}, "notes": ["A carrier's mass is the harmonic mean over directions.", "The distance to the next band is the least at one k-point, among the states within 0.1 eV of the edge.", "The remaining notes are on the crystal's structure and ground state.", "The gap in r²SCAN+rVV10 is typically 20 to 30% too narrow, by our tests."], "structure": {"origin_choice": 2, "cell": {"a": 6.621, "c": 13.215}, "sites": [["Na", "16f", 0.2584, 0, 0], ["Se", "4a", 0, 0.75, 0.125], ["S", "4b", 0, 0.25, 0.375]], "relaxed_in": "r²SCAN+rVV10", "starting_structure": "a calculated one from the Alexandria database"}, "values": {"electron_mass_mₑ": 0.29, "electron_density_of_states_mass_mₑ": 0.28, "effective_density_of_conduction_states_at_300_K_per_cm3": 3.8e+18, "conduction_bottom_at": "Γ", "distance_to_the_next_conduction_band_eV": 1.05, "hole_mass_mₑ": 3.2, "hole_masses_by_direction_mₑ": {"in the ab plane": 3.3, "along c": 2.9}, "hole_density_of_states_mass_mₑ": 8.7, "effective_density_of_valence_states_at_300_K_per_cm3": 6.5e+20, "valence_top_at": "Γ", "distance_to_the_next_valence_band_eV": 0.0}, "ground_state": {"method": "r²SCAN+rVV10", "program": "dft", "energy_above_hull_meV_per_atom": 3, "magnetic_order": "none"}, "run_times": {"this_property": ["r²SCAN+rVV10 single point with band energies (12 atoms, 32 k-points, bands at 27 k-points): 15 s on 4 vCPUs (Intel Xeon).", "r²SCAN+rVV10 single point with band energies, 5 runs (12 atoms, 32 k-points): from 6 s (bands at 49 k-points) to 23 s (bands at 260 k-points) on 16 vCPUs (Intel Xeon), summing to 77 s.", "BoltzTraP2, band interpolation and Boltzmann transport (12 atoms, 9 bands, 462 irreducible k-points): 9 s on 4 vCPUs (AMD EPYC).", "Together these used 22 vCPU-minutes."]}}